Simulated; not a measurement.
{"formula": "BaNiC2", "space_group": "Amm2", "property": "refractive index and optical absorption", "method": {"name": "r²SCAN by independent particles, moved to HSE06's gap, without excitons, local fields, phonons or spin–orbit coupling", "program": "dft", "known_error": "In our tests on 54 crystals with direct gaps over 1.2 eV, it missed the refractive index measured below the gap by 3% on average, while Abbe numbers were about a quarter too high, and absorption near the edge was often only half the measured."}, "notes": ["The onsets share the error of HSE06's gap. In our tests on eight compounds of Cr, Fe, Co or Ni without moments, HSE06's gap was always wider than the measured one, by 0.5 to 2.3 eV, about as much as it lay above plain r²SCAN's.", "Coordinates of k are in the reciprocal axes of the conventional cell.", "The remaining notes are on the crystal's structure and ground state.", "In an intermetallic compound, boride, carbide or silicide of a transition metal, the gap in r²SCAN can be too wide as well as too narrow."], "caution": "Some of these results are doubtful; see the notes after them.", "values": {"refractive_index_at_long_wavelengths": 3.24, "electronic_permittivity": 10.5, "refractive_index_at_589_nm": 4.1, "refractive_index_at_589_nm_by_polarisation": {"along a": 3.43, "along b": 4.16, "along c": 4.69}, "birefringence_at_long_wavelengths": 0.633, "birefringence_at_589_nm": 1.263, "abbe_number": null, "onset_of_direct_absorption_at_1_per_μm_eV": 1.22, "onset_above_band_gap_eV": 0.36, "onset_of_direct_absorption_at_10_per_μm_eV": 1.79, "direct_absorption_at_589_nm_per_μm": 34, "efficiency_of_an_ideal_solar_cell_0.5_μm_thick_by_direct_absorption_percent": 22.7}, "structure": {"cell": {"a": 4.395, "b": 4.628, "c": 6.192}, "sites": [["Ba", "2a", 0, 0, 0], ["Ni", "2b", 0.5, 0, 0.3761], ["C", "4e", 0.5, 0.1431, 0.6822]], "relaxed_in": "r²SCAN", "starting_structure": "a calculated one from the Alexandria database"}, "ground_state": {"method": "r²SCAN", "program": "dft", "energy_above_hull_meV_per_atom": 51, "magnetic_order": "none"}, "notes_on_the_results": {"notes": ["Every transition is moved up by 0.42 eV, which makes the least direct gap 0.93 eV, as in HSE06. The band gap in HSE06 is 0.86 eV, and without phonons nothing is absorbed between the two.", "The transition across r²SCAN's least direct gap, at a point near k = (0.5, 0.23, 0), is weak: its Kane energy 2|p|²/m is 0.04 eV, as a mean over polarisations (0.12 along a, 0.00 along b and 0.00 along c). The first transition at that point whose mean Kane energy is 1 eV or more lies 1.56 eV higher.", "Some polarisation reaches 1 per μm at 0.95 eV, and at 1.37 eV all of them do, a spread of 0.42 eV. By axis, it is first reached at 0.95 eV along a, 1.37 eV along b and 1.14 eV along c. In between, the strongest absorption falls back to 1.1 per μm, at 1.15 eV.", "Up to 8 eV, the mean ε₂, smoothed, has peaks of 13 at 2.4 eV and 4.9 at 7.3 eV.", "Light of 589 nm lies above the direct gap, so the index there is the real part of a complex one, which we haven't tested and which can change fast with the wavelength. The mean index doesn't rise from 656 nm to 486, where it is 4.25 and 3.18, so it has no Abbe number.", "Sunlight (AM1.5G) offers 52.2 mA/cm² above the band gap of 0.86 eV, of which a film 500 nm thick on a mirror, with no reflection at its front, absorbs 43.2 by direct transitions. With only the radiative loss of a perfect absorber with that gap, a film's efficiency would be 22.7%.", "Spin–orbit coupling, which is left out, narrows the band gap by 0.07 eV, and may move the onsets by as much.", "The remaining notes are on the crystal's structure and ground state.", "Another structure of this formula, one from our own calculations in space group P4/nmm, lies 22 meV per atom below the crystal."]}, "run_times": {"this_property": ["HSE06 single point with band energies (4 atoms, 216 k-points, bands at 9 k-points): 14 s on 16 vCPUs (AMD EPYC).", "r²SCAN single point with independent-particle optics, 2 runs (4 atoms, 480 k-points): 12 s (1 k-point for the optics, 17 empty bands) and 3.6 min (24 empty bands) on 4 vCPUs (AMD EPYC).", "Together these used 19 vCPU-minutes."]}}